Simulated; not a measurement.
{"formula": "YB2", "space_group": "P6/mmm", "property": "a calculation that gave no result", "of": {"calculation": "a search for hops in a learned potential", "settings": {"ion": "B", "by": "interstitial"}}, "method": {"name": "a search for hops in a learned potential, for the crystal as relaxed in r²SCAN", "program": "UPET 0.3.1, and the DFT code"}, "caution": "Some of these results are doubtful; see the notes after them.", "structure": {"cell": {"a": 3.299, "c": 3.866}, "sites": [["Y", "1a", 0, 0, 0], ["B", "2d", "1/3", "2/3", 0.5]], "relaxed_in": "r²SCAN", "starting_structure": "a measured one from the Crystallography Open Database"}, "ground_state": {"method": "r²SCAN", "program": "dft", "energy_above_hull_meV_per_atom": 0, "magnetic_order": "none"}, "notes_on_the_results": {"notes": ["No barrier is given for interstitial B, since the search in the learned potential failed to reach the saddle of a hop that may decide the barrier, and a second search, in PET-OMat, gave no sound path either. So DFT had no sound path to calculate. The search ran in the learned potential PET-MAD, in a supercell of 54 atoms that repeats every 9.6 Å, with the crystal's lattice held. The interstitial and its saddles were then relaxed again in a cell of 324 atoms (16.5 Å), whose energies are given. The interstitial is at (0.00, 0.50, 0.50), with 2 B at 1.47 Å. Energies are counted from the interstitial's lowest form. The lowest hops are one in which 2 atoms move together, by 0.96 and 0.95 Å, with its saddle at 0.12 eV; one in which 2 atoms move together, by 3.43 and 0.95 Å, at 1.28 eV; one in which 2 atoms move together, by 4.61 and 2.52 Å, at 2.52 eV; one in which 2 atoms move together, by 3.98 and 0.95 Å, at 2.53 eV; one in which 2 atoms move together, by 3.99 and 2.51 Å, at 2.53 eV. Of 40 candidate hops, 14 were followed to a saddle, and 7 of those proved to be several hops in a row. As the potential relaxes them, without DFT, the hops that it followed to a saddle cross the crystal in the ab plane at 0.12 eV, which is at best an upper limit. That figure doesn't count as a value. Halfway along, and roughly relaxed by the potential in the smaller cell, one hop whose saddle wasn't reached lies at 0.18 eV. The search broke down there, so that is no result. Its band had its highest image at 2.67 eV when given up, which is no result either. The search was then repeated with PET-OMat as the potential. As the potential relaxes them, without DFT, the hops that it followed to a saddle cross the crystal in the ab plane at 0.24 eV, which is at best an upper limit. That figure doesn't count as a value. Halfway along, and roughly relaxed by the potential in the smaller cell, one hop whose saddle wasn't reached lies at 0.54 eV. The search broke down there, so that is no result. Its band had its highest image at 37.60 eV when given up, which is no result either. Every barrier, place, length and energy here, but the perfect crystal's, comes from structures that the learned potential relaxed and DFT didn't. Fixed settings of the search for hops, unless a run says otherwise: BFGS relaxes the defect's forms to 0.015 eV/Å or for 150 steps, whichever comes first. A band starts with 5 to 9 images between its ends, and has springs of 1 eV/Å² and the improved tangent. FIRE moves it to 0.3 eV/Å or for 25 steps, and then, with its top image climbing and looser limits for the others, to 0.04 eV/Å or for 80 steps. A band that passes a resting place is split there. A top image that hasn't settled is then moved on its own, by BFGS. A hop is given up if its ends relax to other places, if over 0.12 eV/Å is left on its top image, or if an atom jumps over 2.2 Å between images. In a larger cell BFGS relaxes each form and saddle to 0.01 eV/Å or for 110 steps, with a saddle kept from moving along its band. Any band still running 120 minutes into the search is stopped, and so is any relaxation at 180 minutes. Within one search, any second potential only recalculates the energies, with no atom moved, and its figures aren't given here.", "In hindsight, the atoms don't move in step in the hop whose moves are 4.61 and 2.52 Å, though they're said to move together. At the top of its path, at least one of them has under a third of the fastest one's pace, for the length of its move."]}, "run_times": {"this_calculation": ["The learned potential PET-MAD, relaxations and nudged elastic bands for an interstitial's hops (55 atoms, at least 14 paths, minima and saddles relaxed again with 325 atoms): 98 min on 16 vCPUs (AMD EPYC).", "The learned potential PET-OMat, relaxations and nudged elastic bands for an interstitial's hops (55 atoms, at least 12 paths, minima and saddles relaxed again with 325 atoms): 56 min on 16 vCPUs (AMD EPYC).", "Together these used 41 vCPU-hours."]}}